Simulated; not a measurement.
{"formula": "Ti3NbPd2", "space_group": "P4/mmm", "property": "plasma frequency and Fermi velocity", "method": {"name": "r²SCAN", "program": "The DFT code and BoltzTraP2 26.3.1", "known_error": "In our tests on 28 metals, its plasma frequencies missed the measured ones by 13% in the median and were mostly too high, most of all in the magnets Fe and FeSn, at 1.7 and 2.6 times the measured."}, "notes": ["BoltzTraP2 interpolated the bands from 480 irreducible k-points. The sums over the Fermi surface are at 300 K, without spin–orbit coupling. The plasma frequency is Drude's, unscreened. All electrons are taken to have one mean free path λ, which isn't calculated. Correlations that make electrons heavier are left out."], "values": {"plasma_frequency_eV": 4.33, "rms_fermi_velocity_1e5_m_per_s": 3.14, "resistivity_times_mean_free_path_1e-16_ohm_m2": 8.73, "lowest_plasma_frequency_eV": 3.56, "highest_plasma_frequency_eV": 4.67, "resistivity_times_mean_free_path_along_best_axis_1e-16_ohm_m2": 7.34, "resistivity_times_mean_free_path_along_worst_axis_1e-16_ohm_m2": 14.1}, "structure": {"cell": {"a": 3.228, "c": 9.299}, "sites": [["Ti", "1a", 0, 0, 0], ["Ti", "2g", 0, 0, 0.3323], ["Nb", "1d", 0.5, 0.5, 0.5], ["Pd", "2h", 0.5, 0.5, 0.1565]], "relaxed_in": "r²SCAN", "starting_structure": "a calculated one from the Alexandria database"}, "ground_state": {"method": "r²SCAN", "program": "dft", "energy_above_hull_meV_per_atom": 54, "magnetic_order": "none"}, "notes_on_the_results": {"notes": ["The plasma frequency is 4.67 eV in the ab plane and 3.56 along c, with a root mean square of 4.33. On their own k-mesh, these sums have 1.17 states per eV and atom at the Fermi level.", "The resistivity times λ is 7.34 × 10⁻¹⁶ Ω m² in the ab plane and 14.1 along c, with a harmonic mean of 8.73."]}, "run_times": {"this_property": ["r²SCAN single point with band energies, 4 runs (6 atoms, 432 k-points): from 10 s (bands at 84 k-points) to 20 s (bands at 320 k-points) on 4 vCPUs (AMD EPYC), summing to 63 s.", "r²SCAN single point with band energies (6 atoms, 432 k-points, bands at 480 k-points): 9 s on 16 vCPUs (AMD EPYC).", "BoltzTraP2, band interpolation and Boltzmann transport, 3 runs (6 atoms, 7 bands): from 4 s (84 irreducible k-points) to 6 s (480 irreducible k-points) on 4 vCPUs (AMD EPYC), summing to 16 s.", "Together these used 7.7 vCPU-minutes."]}}